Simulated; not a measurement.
{"material": "P-3m1 Ca(OH)₂(0001) on monolayer HfS₂", "what": "A dielectric film's permittivity, and the inverse capacitance of its ideal interface, calculated in r²SCAN+rVV10", "check_against_measurements": "The interface capacitance from this method failed its check against measurements, so it is only an ideal, abrupt interface's and shouldn't be taken for a real device's. On six measured capacitors it did worse than guessing, being about 60 m²/F too low for two of amorphous Al₂O₃, for which sapphire stood in, and from 7 too low to 9 too high for the others. The permittivities were far better than guessing, but also missed the bars that were set beforehand: the static one through a few crystals with soft modes, and the electronic one narrowly.", "cell": {"method": "Both lattices are from r²SCAN+rVV10 in VASP, and the channel is strained to fit the film. This is the pair's smallest fit, whose faces needn't be those that would grow. The learned potential PET-MAD, with D3's dispersion, relaxed 32 placings and chose the endings and how the two lie, on a thicker channel that was then cut to one layer. r²SCAN+rVV10 in our DFT code then relaxed the stack to 0.01 eV/Å, within any symmetry that it nearly had, and with the channel's furthest plane of atoms held where that potential left it. The DFT runs have no spin. It wasn't searched for unstable modes, and nothing tests whether the two would react.", "film": {"bulk_lattice_lengths_A": [3.573, 3.573, 4.729], "atoms": 25, "thickness_between_outer_atoms_A": 23.2, "plane_at_the_interface_before_relaxing": "1 H"}, "channel": {"bulk_lattice_lengths_A": [3.63, 3.63, 5.885], "atoms": 3, "thickness_between_outer_atoms_A": 2.9, "plane_at_the_interface_before_relaxing": "1 S", "strain_in_the_plane": "−1.6% and −1.6%"}, "shortest_distance_across": "2.87 Å, from the channel's S to the film's H"}, "with_frozen_ions": {"method": "r²SCAN+rVV10, with electrons and then holes drawn in by a charged sheet over the film. The ions are frozen.", "program": "our DFT code", "no_value": "The gate changed the filling of the film's own levels by more than our limit, which is 2% of the added carriers, with both electrons and holes. That says nothing of a real stack's leakage, since this functional's gaps are too narrow and the levels may belong to the film's cut faces."}, "bulk_crystal": {"method": "The dielectric response of the film's bulk crystal in r²SCAN+rVV10, along the film's normal, at 0 K and in a fixed cell", "program": "our DFT code", "known_error": "Against measurements, the electronic value was 5% too high on average (41 crystals). The static one was a median of 5% off (43), but up to 60% too high where a mode is soft, and over three times too high in rutile.", "warnings": ["Some of these results are doubtful; see the notes after them."], "pressure_at_this_lattice_GPa": 0.1, "static_permittivity": 4.34, "electronic_permittivity": 2.49, "notes_on_the_results": {"warnings": ["The static dielectric tensor may be off by 0.2% because a polar mode is soft. Rerun with .accuracy('high') and without any SCF tolerance, then compare the two tensors."]}}, "structure": {"about": "As relaxed above. The first 25 atoms are the film's.", "cell_in_the_plane_A": [[3.573, 0.0], [-1.786, 3.094]], "symbols": "H O Ca O H H O Ca O H H O Ca O H H O Ca O H H O Ca O H S Hf S", "positions_A": "1.78 1.03 34.16; 1.78 1.03 33.20; -1.79 3.09 32.07; 0.00 2.06 30.92; 0.00 2.06 29.96; 1.78 1.03 29.41; 1.78 1.03 28.44; 0.00 0.00 27.30; 0.00 2.06 26.16; 0.00 2.06 25.20; 1.78 1.03 24.65; 1.78 1.03 23.68; 0.00 0.00 22.54; 0.00 2.06 21.40; 0.00 2.06 20.43; 1.78 1.03 19.88; 1.78 1.03 18.92; 0.00 0.00 17.78; 0.00 2.06 16.63; 0.00 2.06 15.67; 1.78 1.03 15.12; 1.78 1.03 14.16; 1.78 3.09 13.01; 0.00 2.06 11.88; 0.00 2.06 10.92; 0.00 2.06 6.00; 1.78 1.03 7.46; 1.78 3.09 8.93"}, "run_times": ["structure search with the learned potential PET-MAD and D3 (31 atoms): 140 s on 16 vCPUs (AMD EPYC).", "r²SCAN+rVV10 relaxation of the stack in our DFT code (28 atoms): 28 s on 16 vCPUs (AMD EPYC).", "r²SCAN+rVV10 gating of the stack with frozen ions in our DFT code, 2 runs (28 atoms): 35 to 36 s each on 16 vCPUs (AMD EPYC).", "r²SCAN+rVV10 dielectric response of the bulk crystal in our DFT code (5 atoms): 19 s on 16 vCPUs (AMD EPYC)."]}